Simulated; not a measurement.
{"material": "amorphous In₇₄W₁₈Zn₈ oxide", "nominal_atomic_percent": {"In": 27.11, "O": 63.37, "W": 6.59, "Zn": 2.93}, "how_its_cells_were_made": "The learned potential PET-MAD-S 1.6 cooled 6 melts of about 102 atoms (starting temperature 3100 to 3300 K) at 67 to 72 K/ps, with its pressure corrected to DFT's, to 45% of their starting temperature, and then to 300 K in a few ps. VASP, in r²SCAN+rVV10 without spin, then relaxed each glass's atoms and volume at 0 K. Springs kept the hot anions from pairing. So fast a quench leaves more disorder than a real glass has, and the composition may really crystallise or unmix.", "cell": "Number 5 of 6. One cell's values scatter about the glass's.", "atoms_in_the_cell": {"In": 28, "O": 66, "W": 7, "Zn": 3}, "structure": {"method": "A learned potential's quench, last relaxed in r²SCAN+rVV10 by our DFT code.", "cubic_cell_side_angstrom": 11.075, "positions_angstrom": {"In": [[6.04, 6.18, 4.65], [5.79, 4.09, 1.44], [3.84, 8.42, 3.07], [1.73, 0.93, 9.83], [8.53, 2.1, 4.63], [8.61, 4.82, 6.7], [6.26, 7.0, 0.44], [7.37, 7.47, 7.89], [1.46, 10.1, 5.34], [2.82, 5.42, 10.37], [9.43, 9.05, 0.53], [0.35, 7.38, 2.71], [10.13, 9.95, 8.32], [4.61, 0.47, 1.48], [4.92, 4.75, 7.32], [8.65, 4.79, 2.6], [1.97, 8.98, 0.53], [0.03, 4.58, 4.56], [4.79, 8.8, 6.25], [7.74, 1.37, 1.05], [5.19, 2.53, 4.38], [4.74, 2.29, 9.58], [9.64, 7.5, 5.31], [6.63, 10.04, 9.59], [10.23, 2.59, 8.58], [10.18, 10.44, 3.31], [2.86, 5.38, 2.45], [7.59, 4.21, 9.72]], "O": [[4.07, 6.42, 3.8], [1.51, 0.82, 6.4], [6.72, 1.47, 5.71], [6.55, 9.28, 7.13], [3.32, 9.95, 1.7], [6.2, 8.02, 9.69], [3.17, 3.41, 3.1], [10.96, 0.69, 8.85], [1.61, 9.91, 9.84], [2.25, 7.43, 1.9], [8.7, 2.71, 6.82], [2.12, 7.05, 7.26], [3.23, 9.14, 4.95], [4.19, 4.39, 9.28], [2.79, 4.46, 6.58], [8.36, 8.99, 4.12], [0.09, 9.35, 1.65], [0.8, 2.82, 10.21], [9.05, 4.11, 4.68], [8.19, 2.21, 9.17], [5.54, 8.38, 1.82], [5.94, 2.94, 7.9], [2.87, 2.04, 8.35], [6.35, 2.85, 10.91], [1.65, 4.64, 0.87], [9.77, 2.12, 0.61], [7.88, 8.1, 1.52], [1.48, 5.94, 4.05], [9.3, 0.26, 4.96], [3.53, 1.23, 10.88], [7.78, 6.58, 5.86], [8.57, 10.57, 1.95], [9.79, 6.4, 3.42], [10.57, 5.79, 6.27], [7.41, 5.26, 0.43], [10.61, 7.12, 0.44], [10.09, 4.72, 0.07], [8.77, 6.94, 9.46], [8.74, 9.83, 9.89], [6.34, 0.0, 0.31], [3.48, 0.89, 3.44], [6.69, 5.39, 2.86], [5.9, 0.61, 8.59], [8.06, 2.68, 2.65], [10.74, 3.89, 2.53], [9.54, 4.65, 8.73], [0.59, 3.29, 7.19], [3.75, 2.15, 5.78], [0.9, 5.45, 9.3], [0.93, 0.35, 3.73], [5.92, 8.4, 4.27], [2.61, 7.54, 10.0], [9.15, 8.65, 6.99], [1.32, 1.97, 1.63], [4.43, 5.61, 0.85], [5.48, 2.24, 2.36], [6.17, 10.75, 3.02], [3.55, 9.27, 7.93], [5.76, 4.23, 5.4], [4.79, 6.71, 6.43], [0.9, 9.46, 7.29], [1.25, 2.82, 4.73], [0.06, 7.85, 9.03], [8.31, 0.13, 7.59], [0.07, 8.77, 4.41], [6.91, 5.37, 8.09]], "W": [[6.99, 9.19, 2.86], [10.4, 6.33, 9.87], [7.22, 1.59, 7.57], [0.01, 3.37, 0.74], [2.05, 8.44, 8.39], [2.03, 1.91, 3.28], [2.22, 2.42, 6.68]], "Zn": [[2.96, 6.16, 5.46], [1.05, 5.26, 7.39], [8.07, 10.03, 5.95]]}}, "density": {"method": "The volume that VASP's r²SCAN+rVV10 gave after the learned potential's quench.", "known_error": "It was 4% from the measured density (root mean square) in 45 oxide glasses and dense films.", "g_per_cm3": 7.03}, "thermal_conductivity": {"method": "Calculated by the harmonic theory of Allen and Feldman, in r²SCAN+rVV10 without spin, by our plane-wave PAW DFT code. That relaxed the cell's atoms again at its volume, to 0.003 eV/Å, and found its force constants by perturbation theory, at 500 eV and Γ. They were interpolated to 4×4×4 wavevectors, with the long-ranged forces of the Born charges. A mode's diffusivity sums its couplings to the others by the heat flux, and we gave that sum's delta function a Gaussian's standard deviation of 0.98 meV, which is four spacings of the lower half of the modes. The modes have Bose–Einstein statistics, and the structure is frozen at every temperature. Anharmonicity, the long free paths of sound waves, any electrons' heat and a film's interfaces are left out.", "known_error": "It usually reads low, and it failed its check on films. For about 55 bulk oxide glasses at room temperature, it gave a median 0.8 of the measured value, and 0.65 to 1.1 for eight in ten. About a quarter of those were measured as diffusivities, which we multiplied by our own heat capacities. For 19 oxide and nitride films the median was 0.8 too, but that range was 0.5 to 1.6, and it predicted the changes between one laboratory's films no better than assuming none. In–Zn and In–Ga–Zn oxides read 0.45 to 0.75, and no oxide of Hf or Zr could be checked. Other temperatures are nearly unchecked, and the cold values can be much lower still, as Si₃N₄'s was at 100 K.", "at_300_k_w_per_m_k": 0.762, "along_x_y_and_z_at_300_k_w_per_m_k": [0.741, 0.752, 0.793], "by_temperature_w_per_m_k": {"100 K": 0.424, "150 K": 0.557, "200 K": 0.65, "250 K": 0.716, "300 K": 0.762, "400 K": 0.819, "500 K": 0.851, "600 K": 0.87}}, "dielectric_response": {"method": "Perturbation theory in r²SCAN+rVV10 by our DFT code, on a shifted 2×2×2 mesh, with the ions' part from the harmonic modes at Γ. One soft mode can dominate that part in a cell.", "known_error": "These weren't themselves checked against measurements. In 356 oxide cells both constants were a median 2% above those of a method in VASP, whose static constant erred by about 25% against measured oxides. That one was 1.6 to 1.8 times too high for five of nine films with much La or Zr, and only 0.4 to 0.6 of the four highest measured constants, those of Nb₂O₅, SrTa₂O₆, LaLuO₃ and a bismuth borate.", "electronic_dielectric_constant": 4.53, "static_dielectric_constant": 18.2, "mean_born_charges_e": {"In": 3.4, "O": -2.22, "W": 6.32, "Zn": 2.36}}, "run_times": ["r²SCAN+rVV10 relaxation, perturbation theory with a field and Allen–Feldman sums in our DFT code (104 atoms): 730 s on 16 vCPUs (AMD EPYC)."]}